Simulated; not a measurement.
{"formula": "V3Au2", "space_group": "I4/mmm", "property": "altermagnetism and spin splitting", "method": {"name": "r²SCAN", "program": "dft", "known_error": "Its classing of a given order agreed with a second analysis for all 137 antiferromagnets in our tests, so it is as sure as the calculated order and structure."}, "notes": ["The values leave out spin–orbit coupling.", "The remaining notes are on the crystal's structure and ground state.", "r²SCAN can give a metal moments that are too large, or that the real one lacks, and can choose the wrong order."], "structure": {"cell": {"a": 3.114, "c": 15.664}, "sites": [["V", "2a", 0, 0, 0], ["V", "4e", 0, 0, 0.4126], ["Au", "4e", 0, 0, 0.1897]], "relaxed_in": "r²SCAN", "starting_structure": "a calculated one from the Open Quantum Materials Database"}, "values": {"is_altermagnet": false, "largest_spin_moment_within_a_sphere_μB": 1.48}, "ground_state": {"method": "r²SCAN", "program": "dft", "energy_above_hull_meV_per_atom": 16, "magnetic_order": "antiferromagnetic"}, "notes_on_the_results": {"notes": ["In the calculated order, spins are opposed in all of the V2–V2 pairs at 2.74 Å and in all at 3.11 Å. An element's sites are numbered as they come in the structure. The real crystal's pattern can be another.", "It isn't an altermagnet, since a translation takes one spin's atoms to the other's, which makes the two spins' bands the same at every k-point. None of the orders that were searched is one."]}}